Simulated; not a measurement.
{"formula": "Cr5(PO4)4", "space_group": "P-1", "property": "dielectric response", "method": {"name": "r²SCAN+U (U = 1 eV on Cr) finite displacements for the vibrations and the Born charges, by forces and Berry phases, and HSE06 perturbation theory for the electronic permittivity, at 0 K, in its magnetic order and averaged over that order's domains", "program": "dft", "known_error": "In our tests of this method on magnetic insulators in which HSE06 gave a value, most of them with a U, the electronic permittivity was typically 5% from the measured one (12 crystals, whose mean errors reached 10%), and the static one typically 7% (15, many measured at room temperature, whose mean errors reached 21%)."}, "notes": ["Perturbation theory here doesn't take r²SCAN with spin, so the electronic permittivity is HSE06's, on the same structure.", "The indices and the reflectance, at normal incidence, hold well below the gap and above the vibrations, and the polarisability is by Clausius and Mossotti's relation. A single permittivity is a mean over directions, and the single index and the reflectance follow from the mean electronic permittivity. The principal indices are listed lowest first, and the birefringence is their spread.", "Tensors have x along a and y in the plane of a and b, and a Born tensor is that of the atom at its site's listed position, with a row for each direction of the field. An element's sites are numbered in the structure's order.", "The listed frequencies are harmonic, at Γ and transverse, with each degenerate set given once. Stability away from Γ wasn't calculated.", "The remaining notes are on the crystal's structure and ground state.", "In our tests on oxides, the gap in r²SCAN with a U missed measured ones by 0.5 eV on average, and was about as often too wide as too narrow.", "r²SCAN+U can choose the wrong magnetic order, or give one to a crystal that really has none."], "caution": "Some of these results are doubtful; see the notes after them.", "values": {"static_permittivity": 7.41, "electronic_permittivity": 3.11, "ionic_permittivity": 4.29, "refractive_index": 1.76, "principal_refractive_indices": [1.739, 1.766, 1.787], "birefringence": 0.048, "reflectance_below_the_gap": 0.076, "electronic_polarisability_Å3_per_formula_unit": 29.5, "static_permittivity_tensor": [[7.06, 0.41, 1.51], [0.41, 6.43, -0.17], [1.51, -0.17, 8.73]], "electronic_permittivity_tensor": [[3.1, 0.06, 0], [0.06, 3.09, -0.05], [0, -0.05, 3.15]], "born_charges_e": [{"site": "Cr1", "mean": 2.34, "tensor": [[2.31, -0.35, -0.3], [-0.59, 2.41, 0.05], [-0.1, -0.35, 2.3]]}, {"site": "Cr2", "mean": 3.18, "tensor": [[3.21, 0.16, 0.11], [0.46, 3.13, -0.24], [0.07, 0.15, 3.2]]}, {"site": "Cr3", "mean": 2.32, "tensor": [[2.69, 0.06, -0.11], [-0.02, 2.36, -0.11], [-0.21, -0.18, 1.9]]}, {"site": "P1", "mean": 3.71, "tensor": [[2.74, 0.48, -0.09], [0.4, 3.69, 0.44], [-0.03, 0.03, 4.71]]}, {"site": "P2", "mean": 4.04, "tensor": [[4.23, -0.04, -0.13], [-0.28, 3.79, 0.33], [0.13, 0.21, 4.09]]}, {"site": "O1", "mean": -1.85, "tensor": [[-0.81, -0.39, -0.23], [-0.38, -2.45, -0.82], [-0.2, -0.72, -2.28]]}, {"site": "O2", "mean": -1.72, "tensor": [[-2.05, 0.4, 0.45], [0.34, -1.06, 0.08], [0.37, 0.17, -2.04]]}, {"site": "O3", "mean": -1.9, "tensor": [[-2.33, -0.12, 0.88], [-0.08, -1.31, 0.44], [0.83, 0.5, -2.08]]}, {"site": "O4", "mean": -1.71, "tensor": [[-1.77, 0.85, 0.02], [0.93, -2.17, 0.11], [-0.06, 0.21, -1.19]]}, {"site": "O5", "mean": -1.75, "tensor": [[-1.08, -0.64, 0.02], [-0.5, -2.69, 0.37], [0.03, 0.56, -1.48]]}, {"site": "O6", "mean": -1.66, "tensor": [[-1.76, -0.27, -0.13], [-0.24, -1.13, 0.12], [-0.18, 0.14, -2.09]]}, {"site": "O7", "mean": -1.91, "tensor": [[-1.49, -0.18, 0.26], [-0.24, -2.11, -0.89], [0.3, -0.96, -2.12]]}, {"site": "O8", "mean": -1.92, "tensor": [[-2.73, -0.13, -0.91], [-0.1, -1.26, 0.14], [-1.0, 0.08, -1.77]]}], "infrared_active_frequencies_cm-1": [108, 111, 139, 162, 183, 198, 209, 222, 240, 254, 277, 296, 297, 342, 353, 367, 377, 414, 430, 478, 497, 521, 532, 546, 567, 574, 640, 650, 893, 927, 972, 987, 1002, 1084, 1147, 1190], "permittivity_that_each_adds": [0.66, 0.65, 0.08, 0.1, 0.06, 0.02, 0.02, 0.2, 0.02, 0.08, 0.03, 0.18, 0.03, 0.13, 0.04, 0.11, 0.29, 0.15, 0.2, 0.08, 0.06, 0.01, 0.08, 0.03, 0.05, 0.01, 0.16, 0.02, 0.08, 0.18, 0.13, 0.06, 0.11, 0.02, 0.11, 0.05], "other_optical_frequencies_cm-1": [69, 116, 128, 137, 171, 177, 186, 204, 229, 243, 255, 283, 300, 314, 343, 351, 379, 385, 400, 457, 478, 528, 531, 561, 575, 585, 648, 663, 894, 916, 969, 986, 1002, 1044, 1186, 1188], "highest_polar_longitudinal_frequency_cm-1": 1251}, "structure": {"cell": {"a": 5.111, "b": 7.924, "c": 8.124, "alpha": 112.59, "beta": 92, "gamma": 98.46}, "sites": [["Cr", "1a", 0, 0, 0], ["Cr", "2i", 0.1127, 0.2556, 0.7659], ["Cr", "2i", 0.3711, 0.5874, 0.3476], ["P", "2i", 0.1296, 0.1941, 0.4193], ["P", "2i", 0.3606, 0.6939, 0.9711], ["O", "2i", 0.044, 0.0039, 0.2635], ["O", "2i", 0.0941, 0.7487, 0.4552], ["O", "2i", 0.1971, 0.6556, 0.1137], ["O", "2i", 0.2656, 0.8358, 0.9149], ["O", "2i", 0.2354, 0.3363, 0.3482], ["O", "2i", 0.3356, 0.1759, 0.5579], ["O", "2i", 0.3248, 0.504, 0.8024], ["O", "2i", 0.3419, 0.2519, 0.9611]], "relaxed_in": "r²SCAN+U (U = 1 eV on Cr)", "starting_structure": "a calculated one from the Materials Project"}, "ground_state": {"method": "r²SCAN+U", "program": "dft", "energy_above_hull_meV_per_atom": 45, "magnetic_order": "ferrimagnetic", "kind_of_order_is_decided_in_this_method": false}, "notes_on_the_results": {"notes": ["Of the 4.29 that the ions add to the mean permittivity, 0.66 comes from the vibration at 108 cm⁻¹ (kinetic energy 80% Cr and 17% O) and 0.65 from that at 111 cm⁻¹ (81% Cr and 16% O). The polar vibrations' mean frequency, weighted by what each adds and taken over inverse squares, is 177 cm⁻¹.", "The lowest optical vibration's kinetic energy is 58% O, 30% Cr and 12% P, and the highest one's 64% O and 36% P.", "Where the gap without exact exchange is narrow or closed, as it is here, HSE06's electronic permittivity can be far off.", "The structure's symmetry forbids piezoelectricity.", "For comparison, the crystal was relaxed again and calculated wholly in PBEsol, with a U of 2.8 eV on Cr. Its volume there is the same. Its gap on the k-mesh is then 1.49 eV. That gives a mean electronic permittivity of 3.62 and a static one of 8.02, with the lowest vibration at 70 cm⁻¹. That relaxation, and any run in PBEsol with phonons or Berry phases, count in this record's times, but not in its values.", "The remaining notes are on the crystal's structure and ground state.", "The magnetic order is undecided, since the lowest states are too close to rank with confidence.", "The gap depends on the order: in r²SCAN+U and on the same k-points, another state, with opposed spins and no net moment, has a gap that is 0.06 eV narrower.", "In its magnetic order, a distortion shifts atoms by up to 0.01 Å, which is averaged out in the structure that is given."]}, "run_times": {"this_property": ["r²SCAN+U finite-difference Γ-point phonons with their ground state (25 atoms, 96 k-points, spin-polarised): 37 min on 16 vCPUs (AMD EPYC).", "r²SCAN+U single point with Berry-phase polarisation, 151 runs (25 atoms, 200 k-points, spin-polarised): 44 s to 3.5 min each on 16 vCPUs, summing to 4.2 h.", "HSE06 single point (25 atoms, 36 k-points, spin-polarised): 12 min on 16 vCPUs (Intel Xeon).", "HSE06 DFPT permittivity and Born charges with their ground state (25 atoms, 36 k-points, further k-points of its own for the field's response, spin-polarised): 14 min on 32 vCPUs (Intel Xeon).", "PBEsol+U single point, 3 runs (25 atoms, spin-polarised): from 11 s (45 k-points) to 32 s (160 k-points) on 16 vCPUs, summing to 59 s.", "PBEsol+U search for the lowest filling of the orbitals (25 atoms, 12 k-points, spin-polarised, light settings): 66 s on 4 vCPUs (Intel Xeon).", "PBEsol+U relaxation (25 atoms, 45 k-points, spin-polarised, 8 steps): 58 s on 16 vCPUs (Intel Xeon).", "PBEsol+U single point with band energies, 2 runs (25 atoms, 160 k-points, spin-polarised): 2.2 min (bands at 153 k-points) and 2.2 min (bands at 53 k-points) on 16 vCPUs (Intel Xeon).", "PBEsol+U DFPT Γ-point phonons, permittivity and Born charges with their ground state (25 atoms, 54 k-points, further k-points of its own for the field's response, spin-polarised): 6.7 min on 16 vCPUs (Intel Xeon).", "Together these used 91 vCPU-hours."]}}